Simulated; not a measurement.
{"material": "amorphous SiO₂/largely crystalline HfO₂ with an oxide layer of 75% Tc and 25% Be", "family": "dipole layers between amorphous silica and largely crystalline hafnia", "design": {"dopant": "Be", "codopant": "Tc", "share": 75}, "added_cations_1e14_per_cm2": {"Be": 1.81, "Tc": 5.44}, "method": "Learned potentials made this structure. NEP89 quenched the two films, and PET-MAD relaxed them, and then, with every mass set to 25 u, melted the middle of the stack at 5000 K, held it at 3200 K for 4.5 ps, cooled it to 1400 K in 9 ps and then to 100 K, and relaxed it. r²SCAN at 500 eV (PAW, Γ point, dipole correction) then relaxed it for up to 12 steps, towards 0.12 eV/Å. Atoms tagged 0 stayed where the potentials put them, and those tagged 2 moved as one body. The undoped stacks' and crystalline oxides' values were calculated beforehand in the DFT code, with the same PAW files. A threshold shift is the vacuum step of a blank, which is the same stack with a layer of HfO₂, less this stack's. In trials with Tc alone, no chain of bonds joined the silica to the hafnia in 8 of 11 cells. The shift of such a cell is that of two separate faces with the oxide between them, and not of a bonded gate stack.", "check_against_measurements": "This method missed its check: for six elements, differences between mean shifts were 0.32 V off, where 0.25 was allowed and predicting no change gives 0.44. That supports a large change's direction, and not its size. The other quantities are unchecked. No measured shift was compared for Be. No measured shift was compared for Tc.", "limits": "There is no silicon channel, gate metal or fixed charge, and the layer was put at the interface by hand. The potentials have no explicit long-range electrostatics. PET-MAD's energies favour large dipoles more than r²SCAN's do, so it probably exaggerates differences between layers. The slab's free faces can set its gap. The melt's height is fixed by an assumed volume for each oxide, which the added thickness mostly repeats.", "note": "This is one small glass. Its step scatters from glass to glass by 0.6 to 1.2 V, depending on the layer, so only the mean of many is a prediction. A state's shares are as the DFT code divides it among the atoms, and another division would give other shares.", "zero_of_the_shifts": "The blank only adds HfO₂ to HfO₂, which should shift nothing, yet its vacuum step lies 0.26 ± 0.05 V from that of the stack with no layer, for an unknown cause. So the zero of these shifts is unsure by about that much, and those from the blank were mostly more negative than the measured ones.", "left_out_of_the_mean_because": "the gap was under 0.2 eV", "r2SCAN": {"vacuum_step_hafnia_less_silica_eV": -2.665, "slab_gap_eV": 0.199, "highest_filled_state_shares": {"O": 0.93, "Si": 0.05, "Hf": 0.0, "Tc": 0.01, "Be": 0.01}, "lowest_empty_state_shares": {"O": 0.48, "Si": 0.02, "Hf": 0.01, "Tc": 0.49, "Be": 0.0}, "threshold_shift_V": 1.658, "largest_force_left_eV_per_angstrom": 0.363, "dopants": {"Be": {"effective_coordination_number": 2.98, "oxygen_bond_angstrom": 1.55, "share_of_its_oxygens_on_Si": 0.5, "share_of_its_oxygens_on_Hf": 0.5}, "Tc": {"effective_coordination_number": 4.07, "oxygen_bond_angstrom": 1.737, "share_of_its_oxygens_on_Si": 0.08, "share_of_its_oxygens_on_Hf": 0.58}}, "Si_O_Si_bridges": 45, "oxygens_on_one_Si": 6, "O_O_bonds": 0}, "structure_from_the_learned_potentials": {"cell_angstrom": [10.5, 10.5, 31.0], "elements": "O Si O Si O O O O O O Si O Si O O O O Si O Si O O O Si O O Si O O O O Si Si Si O O Si O Si O O O O O O O Si Si Si O Si O Si Si O Si O O O O Si O Si Si O O O O O O Si O O Hf O O Hf Hf Hf Hf O Hf O O Hf O Hf Hf Hf Hf O Hf O O O Hf O O Hf Hf O O O O O O O O O O O Hf Hf O O O O O Hf O Hf Hf O Hf Hf O O O Hf O O O O O O O Hf O O O O O O O O O Tc O O O O O O O O O Tc O Tc O O O O Tc Tc O O O Be O Tc O Be O O", "tags": "0111001110100100101001000110011000001110001100011101000001111011111110112112122221121222211112211221122221221212112122212112111222211211111212111111111111111111111111111111111", "positions_angstrom": [[3.092, 1.121, 7.497], [10.068, 8.875, 11.27], [5.27, 6.164, 9.725], [5.17, 9.458, 12.017], [2.183, 6.984, 5.706], [3.866, 6.94, 7.746], [1.485, 2.006, 9.616], [10.024, 8.295, 9.733], [0.947, 9.712, 11.512], [9.058, 6.115, 8.415], [2.322, 9.392, 10.673], [5.565, 9.463, 7.339], [1.804, 0.98, 8.462], [0.155, 5.876, 10.397], [3.583, 2.873, 5.683], [0.832, 9.074, 6.344], [5.204, 3.425, 12.569], [8.568, 6.41, 6.905], [2.174, 10.02, 9.207], [7.041, 9.083, 7.9], [3.903, 4.361, 7.98], [9.975, 7.595, 12.283], [1.005, 6.893, 8.017], [4.42, 4.039, 6.466], [9.868, 6.897, 6.015], [5.797, 8.014, 11.633], [7.554, 10.316, 10.565], [9.535, 0.22, 5.336], [8.294, 2.97, 7.965], [9.797, 9.359, 16.222], [3.711, 9.809, 11.421], [8.001, 0.454, 5.869], [0.483, 0.132, 6.071], [3.167, 1.306, 5.892], [6.786, 10.088, 5.131], [8.024, 4.979, 6.282], [2.684, 6.314, 11.316], [6.64, 5.445, 11.837], [3.71, 2.852, 12.849], [7.524, 7.674, 7.146], [7.779, 2.079, 5.69], [0.487, 0.898, 7.518], [7.152, 9.139, 9.495], [9.65, 4.924, 12.617], [7.997, 10.326, 7.398], [5.934, 3.531, 6.672], [3.774, 6.914, 6.102], [7.995, 2.768, 9.548], [9.41, 3.443, 11.93], [2.414, 7.78, 10.674], [7.532, 3.424, 6.614], [4.095, 6.188, 12.094], [3.947, 5.738, 8.853], [5.308, 9.598, 5.742], [4.627, 8.132, 5.39], [0.841, 7.464, 6.493], [4.285, 0.281, 5.324], [7.978, 1.176, 9.844], [6.246, 0.055, 11.5], [8.779, 9.808, 11.488], [6.566, 3.803, 11.783], [4.343, 5.45, 5.638], [10.33, 6.803, 9.143], [5.497, 6.456, 11.316], [6.588, 3.339, 10.201], [1.591, 5.962, 12.45], [0.168, 2.5, 12.098], [2.794, 5.452, 9.947], [9.164, 3.559, 10.313], [1.712, 0.873, 5.259], [0.035, 6.098, 12.004], [2.74, 2.936, 11.647], [3.73, 3.121, 23.862], [3.958, 6.669, 21.735], [5.309, 10.095, 20.145], [8.931, 8.367, 25.817], [2.122, 2.708, 15.897], [10.228, 3.116, 25.445], [2.316, 8.369, 24.344], [4.98, 3.117, 25.447], [6.451, 10.117, 24.055], [1.227, 4.646, 20.476], [2.212, 2.828, 20.567], [8.98, 6.616, 23.859], [9.146, 10.256, 21.791], [8.93, 1.369, 25.817], [10.228, 6.616, 25.445], [10.229, 10.116, 25.446], [7.565, 1.367, 24.341], [8.985, 2.62, 18.42], [10.431, 8.745, 21.386], [3.921, 10.104, 21.741], [7.869, 10.096, 20.317], [8.98, 10.116, 23.86], [3.682, 8.37, 25.82], [9.157, 3.148, 21.699], [9.965, 6.377, 16.201], [3.681, 4.873, 25.821], [2.315, 4.87, 24.345], [6.509, 4.91, 20.599], [1.269, 4.613, 15.671], [0.872, 4.867, 25.867], [3.681, 1.37, 25.82], [8.931, 4.868, 25.818], [1.203, 6.619, 24.056], [3.59, 6.016, 17.084], [8.981, 3.117, 23.859], [6.124, 8.366, 25.865], [2.547, 1.241, 22.305], [6.453, 3.116, 24.056], [6.006, 10.06, 16.088], [4.979, 10.116, 25.446], [6.599, 8.381, 20.546], [7.986, 6.594, 20.313], [6.124, 1.366, 25.868], [10.324, 4.796, 21.966], [1.202, 3.117, 24.058], [1.202, 10.119, 24.057], [7.566, 4.867, 24.342], [7.858, 3.303, 20.148], [2.315, 1.368, 24.345], [9.344, 6.682, 21.734], [0.879, 5.388, 18.369], [7.565, 8.367, 24.342], [6.5, 1.314, 20.31], [5.068, 4.872, 22.019], [10.1, 0.704, 18.276], [3.73, 10.118, 23.861], [4.979, 6.616, 25.445], [6.451, 6.616, 24.054], [3.731, 6.62, 23.861], [3.428, 3.314, 17.372], [5.44, 6.65, 20.26], [0.873, 8.367, 25.869], [7.815, 1.455, 22.116], [7.324, 1.561, 18.489], [3.929, 3.081, 21.718], [5.147, 9.538, 13.682], [2.539, 4.97, 22.124], [0.873, 1.366, 25.869], [5.138, 8.397, 22.027], [6.124, 4.866, 25.867], [7.958, 8.363, 22.219], [2.572, 8.31, 22.241], [0.76, 8.582, 18.702], [7.876, 3.117, 12.49], [5.053, 0.646, 14.648], [4.101, 1.248, 13.23], [6.692, 8.381, 18.383], [7.799, 4.832, 22.214], [10.42, 1.362, 21.566], [8.864, 4.367, 17.372], [1.173, 0.855, 15.706], [3.842, 1.131, 15.803], [5.795, 4.863, 18.201], [6.338, 1.687, 14.579], [0.031, 4.978, 16.918], [5.319, 3.127, 20.186], [5.65, 8.59, 16.996], [5.018, 1.344, 21.926], [2.195, 10.069, 20.397], [4.043, 8.689, 17.476], [2.914, 7.501, 19.942], [1.452, 8.429, 20.209], [4.088, 4.792, 18.092], [3.056, 3.268, 14.285], [8.843, 1.388, 15.984], [0.644, 6.663, 20.64], [1.394, 2.452, 11.078], [5.835, 7.277, 15.971], [10.14, 0.459, 16.537], [0.321, 2.922, 17.08], [1.464, 1.607, 21.268], [10.259, 3.354, 19.867], [3.288, 5.04, 19.627]]}, "structure_after_r2SCAN": {"cell_angstrom": [10.5, 10.5, 31.0], "elements": "O Si O Si O O O O O O Si O Si O O O O Si O Si O O O Si O O Si O O O O Si Si Si O O Si O Si O O O O O O O Si Si Si O Si O Si Si O Si O O O O Si O Si Si O O O O O O Si O O Hf O O Hf Hf Hf Hf O Hf O O Hf O Hf Hf Hf Hf O Hf O O O Hf O O Hf Hf O O O O O O O O O O O Hf Hf O O O O O Hf O Hf Hf O Hf Hf O O O Hf O O O O O O O Hf O O O O O O O O O Tc O O O O O O O O O Tc O Tc O O O O Tc Tc O O O Be O Tc O Be O O", "tags": "0111001110100100101001000110011000001110001100011101000001111011111110112112122221121222211112211221122221221212112122212112111222211211111212111111111111111111111111111111111", "positions_angstrom": [[3.092, 1.121, 7.497], [10.111, 8.853, 11.282], [5.297, 6.126, 9.705], [5.236, 9.422, 11.971], [2.183, 6.984, 5.706], [3.866, 6.94, 7.746], [1.512, 2.013, 9.616], [10.056, 8.281, 9.75], [0.999, 9.672, 11.537], [9.058, 6.115, 8.415], [2.373, 9.39, 10.686], [5.565, 9.463, 7.339], [1.804, 0.98, 8.462], [0.19, 5.876, 10.398], [3.583, 2.873, 5.683], [0.832, 9.074, 6.344], [5.335, 3.418, 12.552], [8.568, 6.41, 6.905], [2.201, 10.032, 9.234], [7.041, 9.083, 7.9], [3.903, 4.361, 7.98], [10.029, 7.579, 12.302], [1.005, 6.893, 8.017], [4.42, 4.039, 6.466], [9.868, 6.897, 6.015], [5.832, 7.981, 11.588], [7.621, 10.3, 10.557], [9.535, 0.22, 5.336], [8.294, 2.97, 7.965], [10.397, 9.438, 16.439], [3.759, 9.827, 11.465], [8.001, 0.454, 5.869], [0.483, 0.132, 6.071], [3.167, 1.306, 5.892], [6.786, 10.088, 5.131], [8.024, 4.979, 6.282], [2.758, 6.313, 11.327], [6.736, 5.448, 11.805], [3.856, 2.847, 12.806], [7.524, 7.674, 7.146], [7.779, 2.079, 5.69], [0.487, 0.898, 7.518], [7.187, 9.134, 9.496], [9.757, 4.898, 12.624], [7.997, 10.326, 7.398], [5.934, 3.531, 6.672], [3.774, 6.914, 6.102], [8.069, 2.749, 9.541], [9.513, 3.43, 11.913], [2.535, 7.785, 10.69], [7.532, 3.424, 6.614], [4.173, 6.129, 12.093], [3.947, 5.738, 8.853], [5.308, 9.598, 5.742], [4.627, 8.132, 5.39], [0.841, 7.464, 6.493], [4.285, 0.281, 5.324], [8.071, 1.162, 9.864], [6.3, 0.037, 11.487], [8.815, 9.776, 11.514], [6.69, 3.808, 11.757], [4.343, 5.45, 5.638], [10.336, 6.791, 9.138], [5.556, 6.416, 11.282], [6.67, 3.321, 10.198], [1.659, 5.979, 12.455], [0.261, 2.48, 12.087], [2.816, 5.442, 9.967], [9.243, 3.544, 10.3], [1.712, 0.873, 5.259], [0.102, 6.093, 12.003], [2.839, 2.872, 11.651], [4.483, 3.566, 23.92], [4.688, 7.125, 21.807], [6.031, 10.527, 20.191], [9.683, 8.812, 25.874], [2.717, 2.852, 16.061], [10.98, 3.561, 25.503], [3.069, 8.814, 24.402], [5.732, 3.562, 25.504], [7.204, 10.562, 24.112], [1.9, 5.179, 20.472], [2.861, 3.345, 20.684], [9.732, 7.061, 23.917], [9.861, 10.713, 21.848], [9.683, 1.814, 25.874], [10.98, 7.061, 25.502], [10.981, 10.561, 25.503], [8.317, 1.812, 24.399], [9.623, 3.056, 18.482], [11.333, 9.47, 21.344], [4.69, 10.534, 21.799], [8.578, 10.559, 20.374], [9.732, 10.561, 23.917], [4.434, 8.815, 25.878], [9.881, 3.573, 21.751], [10.722, 6.513, 15.909], [4.434, 5.318, 25.878], [3.068, 5.315, 24.403], [7.171, 5.34, 20.593], [2.241, 4.866, 16.054], [1.624, 5.312, 25.925], [4.434, 1.815, 25.877], [9.684, 5.313, 25.875], [1.955, 7.064, 24.114], [4.473, 6.011, 16.791], [9.734, 3.562, 23.916], [6.877, 8.811, 25.922], [3.266, 1.654, 22.327], [7.205, 3.561, 24.114], [6.464, 10.082, 15.945], [5.731, 10.561, 25.504], [7.331, 8.817, 20.568], [8.621, 7.003, 20.326], [6.876, 1.812, 25.925], [11.073, 5.182, 22.034], [1.954, 3.562, 24.115], [1.955, 10.564, 24.114], [8.318, 5.312, 24.399], [8.513, 3.693, 20.252], [3.067, 1.813, 24.403], [9.926, 6.985, 21.802], [1.426, 5.911, 18.413], [8.317, 8.812, 24.399], [7.192, 1.75, 20.355], [5.812, 5.289, 22.064], [10.525, 1.087, 18.24], [4.483, 10.563, 23.919], [5.731, 7.061, 25.503], [7.204, 7.061, 24.112], [4.483, 7.065, 23.918], [4.278, 3.362, 17.379], [6.103, 7.093, 20.291], [1.626, 8.812, 25.926], [8.55, 1.89, 22.196], [7.939, 2.052, 18.508], [4.63, 3.527, 21.766], [5.254, 9.478, 13.66], [3.295, 5.475, 22.102], [1.626, 1.811, 25.927], [5.932, 8.845, 22.084], [6.876, 5.311, 25.925], [8.761, 8.784, 22.231], [3.355, 8.785, 22.298], [1.544, 8.973, 18.729], [7.98, 3.123, 12.482], [5.333, 0.617, 14.53], [4.27, 1.25, 13.249], [7.445, 8.86, 18.403], [8.55, 5.321, 22.243], [11.133, 1.853, 21.647], [9.545, 4.826, 17.51], [1.711, 1.02, 15.896], [4.335, 1.192, 15.825], [6.544, 5.166, 18.301], [6.637, 1.614, 14.332], [0.726, 5.306, 16.934], [5.944, 3.544, 20.204], [6.373, 8.702, 17.033], [5.758, 1.8, 21.986], [3.16, 10.386, 20.292], [4.787, 8.584, 17.569], [3.518, 7.686, 20.074], [2.21, 8.873, 20.25], [4.865, 4.931, 17.99], [3.286, 3.25, 14.28], [9.385, 1.334, 15.721], [1.197, 7.164, 20.776], [1.468, 2.432, 11.074], [6.776, 7.321, 16.177], [10.615, 0.579, 16.558], [0.791, 3.264, 16.97], [2.146, 2.158, 21.4], [10.934, 3.826, 19.886], [3.913, 5.328, 19.369]]}, "run_times": ["melt and quench of 2 cells with the learned potential PET-MAD, 64 runs (175 atoms): 2,237 to 7,540 s each on 4 vCPUs (AMD EPYC, Intel Xeon).", "r²SCAN relaxation, 126 runs (175 atoms): 213 to 1,659 s each on 16 vCPUs (AMD EPYC, Intel Xeon).", "HSE06 single point, 3 runs (175 atoms): 982 to 1,616 s each on 16 vCPUs (AMD EPYC, Intel Xeon)."]}